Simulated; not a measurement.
{"material": "amorphous SiO₂/largely crystalline HfO₂ with an oxide layer of 75% Ba and 25% Sc", "family": "dipole layers between amorphous silica and largely crystalline hafnia", "design": {"dopant": "Ba", "codopant": "Sc", "share": 25}, "added_cations_1e14_per_cm2": {"Ba": 5.44, "Sc": 1.81}, "method": "Learned potentials made this structure. NEP89 quenched the two films, and PET-MAD relaxed them, and then, with every mass set to 25 u, melted the middle of the stack at 5000 K, held it at 3200 K for 4.5 ps, cooled it to 1400 K in 9 ps and then to 100 K, and relaxed it. r²SCAN at 500 eV (PAW, Γ point, dipole correction) then relaxed it for up to 12 steps, towards 0.12 eV/Å. Atoms tagged 0 stayed where the potentials put them, and those tagged 2 moved as one body. The undoped stacks' and crystalline oxides' values were calculated beforehand in the DFT code, with the same PAW files. A threshold shift is the vacuum step of a blank, which is the same stack with a layer of HfO₂, less this stack's.", "check_against_measurements": "This method missed its check: for six elements, differences between mean shifts were 0.32 V off, where 0.25 was allowed and predicting no change gives 0.44. That supports a large change's direction, and not its size. The other quantities are unchecked. No measured shift was compared for Ba. Measured with Sc alone, in other stacks: −0.05 V for a whole film of its oxide, with fixed charge taken out (Adachi et al., ECS Transactions 11(4), 157, 2007).", "limits": "There is no silicon channel, gate metal or fixed charge, and the layer was put at the interface by hand. The potentials have no explicit long-range electrostatics. PET-MAD's energies favour large dipoles more than r²SCAN's do, so it probably exaggerates differences between layers. The slab's free faces can set its gap. The melt's height is fixed by an assumed volume for each oxide, which the added thickness mostly repeats.", "note": "This is one small glass. Its step scatters from glass to glass by 0.6 to 1.2 V, depending on the layer, so only the mean of many is a prediction. A state's shares are as the DFT code divides it among the atoms, and another division would give other shares.", "zero_of_the_shifts": "The blank only adds HfO₂ to HfO₂, which should shift nothing, yet its vacuum step lies 0.26 ± 0.05 V from that of the stack with no layer, for an unknown cause. So the zero of these shifts is unsure by about that much, and those from the blank were mostly more negative than the measured ones.", "threshold_shift_of_all_cells_V": {"mean": -1.13, "standard_error": 0.088, "cells": 126, "mean_from_the_stack_with_no_layer": -0.873}, "r2SCAN": {"vacuum_step_hafnia_less_silica_eV": -0.995, "slab_gap_eV": 3.924, "highest_filled_state_shares": {"O": 0.92, "Si": 0.01, "Hf": 0.02, "Ba": 0.04, "Sc": 0.01}, "lowest_empty_state_shares": {"O": 0.49, "Si": 0.01, "Hf": 0.45, "Ba": 0.05, "Sc": 0.0}, "threshold_shift_V": -0.344, "largest_force_left_eV_per_angstrom": 0.056, "dopants": {"Ba": {"effective_coordination_number": 5.59, "oxygen_bond_angstrom": 2.723, "share_of_its_oxygens_on_Si": 0.53, "share_of_its_oxygens_on_Hf": 0.5}, "Sc": {"effective_coordination_number": 4.02, "oxygen_bond_angstrom": 2.029, "share_of_its_oxygens_on_Si": 0.78, "share_of_its_oxygens_on_Hf": 0.11}}, "Si_O_Si_bridges": 42, "oxygens_on_one_Si": 12, "O_O_bonds": 0}, "structure_from_the_learned_potentials": {"cell_angstrom": [10.5, 10.5, 30.0], "elements": "O Si O O O O Si O O O Si O O O Si O O Si O Si O Si O O O Si O Si Si O Si Si O O O O Si O O O O O Si O O O O O Si Si Si Si O O O O O O O O Si O O Si Si Si O O Si O Si O Hf O O O Hf Hf Hf O O O Hf Hf O O O Hf Hf O O Hf O O O O Hf O O Hf Hf Hf O O O O O O Hf O Hf O O O O O Hf O Hf Hf O Hf O Hf O O O O O O Hf O Hf O O O O O Hf Hf O O O O O Ba O O Ba Sc Sc O Ba O Ba O Ba Ba O O O", "tags": "10101111011001011011101010001011110111000010000100101010010000010110110022222221112212211212111112211222112221112121212121212121221122121211121111111111111111111", "positions_angstrom": [[6.396, 2.899, 10.675], [9.276, 6.598, 8.996], [1.067, 10.144, 10.03], [2.996, 5.014, 5.278], [9.672, 4.05, 10.931], [9.551, 0.303, 18.887], [3.717, 6.994, 13.863], [10.192, 10.363, 12.527], [1.563, 6.036, 7.01], [8.763, 6.445, 10.497], [2.168, 1.863, 12.349], [9.256, 2.443, 7.563], [2.486, 1.594, 9.003], [0.874, 8.176, 11.731], [8.118, 1.306, 7.452], [7.628, 9.518, 13.117], [5.701, 5.366, 10.17], [5.619, 5.34, 8.55], [3.069, 3.164, 12.675], [2.567, 0.287, 9.955], [8.048, 8.426, 15.713], [3.418, 9.474, 7.533], [3.63, 7.048, 12.254], [8.483, 7.932, 8.477], [5.866, 0.184, 10.751], [4.455, 5.193, 5.981], [5.246, 6.572, 5.619], [1.819, 4.564, 6.346], [8.568, 10.294, 12.079], [4.248, 5.209, 7.639], [4.166, 3.931, 13.542], [0.704, 3.749, 10.476], [3.686, 5.33, 14.229], [4.588, 3.013, 14.793], [0.328, 7.123, 8.942], [9.031, 9.333, 10.765], [4.837, 1.64, 15.667], [4.954, 7.802, 14.531], [0.644, 3.569, 8.85], [4.739, 2.2, 7.696], [10.146, 8.079, 6.568], [4.772, 8.794, 6.957], [1.745, 1.201, 15.435], [6.522, 4.073, 8.03], [7.016, 1.912, 6.418], [3.622, 9.763, 9.135], [6.17, 6.789, 8.077], [8.139, 1.23, 11.494], [5.922, 2.996, 6.939], [5.887, 7.631, 6.704], [6.876, 1.351, 10.435], [8.675, 8.676, 7.052], [10.102, 5.964, 12.793], [8.685, 10.321, 7.1], [1.056, 2.388, 11.304], [0.257, 4.085, 6.243], [2.465, 3.141, 6.867], [1.339, 2.606, 16.172], [2.119, 8.528, 7.386], [7.323, 1.287, 8.867], [10.026, 3.853, 7.696], [3.101, 0.407, 6.8], [5.366, 3.873, 5.679], [0.133, 9.454, 11.16], [0.922, 7.451, 7.448], [9.113, 5.361, 11.688], [7.594, 4.97, 12.109], [9.201, 5.213, 8.097], [6.313, 4.337, 11.336], [1.645, 4.985, 10.875], [3.167, 1.871, 7.548], [7.318, 8.254, 6.214], [9.73, 2.373, 23.192], [8.375, 9.377, 24.652], [3.124, 5.873, 24.662], [8.374, 5.872, 24.654], [9.742, 5.872, 23.185], [7.073, 4.12, 24.291], [9.742, 9.374, 23.183], [9.544, 5.908, 21.011], [4.249, 9.321, 21.064], [4.163, 7.698, 19.007], [1.828, 7.623, 24.292], [7.079, 7.624, 24.284], [1.385, 4.256, 18.834], [8.316, 0.637, 22.702], [5.925, 2.375, 24.72], [10.452, 3.733, 17.239], [8.023, 7.573, 20.584], [3.066, 4.115, 22.711], [4.37, 2.282, 21.046], [1.82, 0.625, 24.299], [1.783, 2.221, 20.546], [1.463, 7.701, 18.774], [5.445, 5.618, 17.438], [3.365, 0.905, 15.759], [5.554, 9.27, 19.146], [0.672, 2.373, 24.722], [5.595, 4.121, 22.907], [5.257, 2.339, 19.132], [2.604, 4.046, 20.541], [4.49, 5.873, 23.19], [0.346, 4.121, 22.909], [5.934, 5.878, 24.712], [4.122, 0.501, 19.019], [9.054, 2.393, 21.004], [3.078, 7.625, 22.708], [5.594, 0.627, 22.907], [4.478, 2.374, 23.199], [1.723, 9.542, 20.492], [2.972, 0.66, 20.665], [4.185, 5.959, 21.028], [5.935, 9.372, 24.714], [7.043, 9.396, 20.617], [5.605, 7.625, 22.896], [1.676, 1.338, 13.797], [7.073, 0.626, 24.291], [9.26, 4.531, 18.855], [4.489, 9.375, 23.192], [0.111, 9.199, 19.359], [3.116, 2.376, 24.68], [2.894, 7.651, 20.549], [8.317, 4.114, 22.703], [8.254, 4.243, 20.564], [0.683, 5.877, 24.716], [0.181, 5.644, 16.965], [3.124, 9.376, 24.664], [6.834, 1.057, 19.274], [0.346, 0.628, 22.908], [3.065, 0.637, 22.713], [5.49, 5.781, 19.396], [6.69, 7.474, 19.035], [1.821, 4.12, 24.298], [8.366, 2.375, 24.671], [0.97, 10.398, 15.965], [0.357, 7.624, 22.899], [6.585, 3.845, 19.497], [8.33, 7.625, 22.698], [8.324, 0.555, 20.518], [0.284, 5.983, 19.192], [9.548, 9.315, 21.057], [0.682, 9.37, 24.715], [5.713, 9.426, 17.179], [6.989, 5.864, 20.901], [2.954, 0.687, 11.494], [8.0, 0.956, 16.803], [5.314, 4.361, 12.564], [5.954, 0.684, 15.047], [7.76, 5.999, 16.63], [6.428, 9.151, 15.057], [1.598, 6.447, 12.145], [8.802, 3.267, 16.424], [3.155, 8.818, 16.67], [9.39, 7.619, 19.026], [10.273, 8.433, 14.465], [1.683, 5.94, 20.7], [5.843, 8.329, 11.033], [3.257, 4.676, 16.779], [2.274, 7.415, 14.479], [5.248, 2.26, 17.11], [4.028, 4.067, 19.146]]}, "structure_after_r2SCAN": {"cell_angstrom": [10.5, 10.5, 30.0], "elements": "O Si O O O O Si O O O Si O O O Si O O Si O Si O Si O O O Si O Si Si O Si Si O O O O Si O O O O O Si O O O O O Si Si Si Si O O O O O O O O Si O O Si Si Si O O Si O Si O Hf O O O Hf Hf Hf O O O Hf Hf O O O Hf Hf O O Hf O O O O Hf O O Hf Hf Hf O O O O O O Hf O Hf O O O O O Hf O Hf Hf O Hf O Hf O O O O O O Hf O Hf O O O O O Hf Hf O O O O O Ba O O Ba Sc Sc O Ba O Ba O Ba Ba O O O", "tags": "10101111011001011011101010001011110111000010000100101010010000010110110022222221112212211212111112211222112221112121212121212121221122121211121111111111111111111", "positions_angstrom": [[6.369, 2.888, 10.63], [9.276, 6.598, 8.996], [1.037, 10.127, 9.968], [2.996, 5.014, 5.278], [9.636, 4.001, 10.917], [9.603, -0.007, 18.73], [3.693, 6.846, 13.78], [10.105, 10.286, 12.468], [1.563, 6.036, 7.01], [8.776, 6.422, 10.495], [2.11, 1.765, 12.325], [9.256, 2.443, 7.563], [2.486, 1.594, 9.003], [0.833, 8.15, 11.659], [8.118, 1.306, 7.452], [7.539, 9.34, 12.946], [5.677, 5.363, 10.166], [5.619, 5.34, 8.55], [3.032, 3.043, 12.659], [2.54, 0.266, 9.926], [8.098, 8.349, 15.6], [3.418, 9.474, 7.533], [3.612, 6.93, 12.175], [8.483, 7.932, 8.477], [5.757, 0.194, 10.668], [4.455, 5.193, 5.981], [5.246, 6.572, 5.619], [1.819, 4.564, 6.346], [8.495, 10.194, 11.984], [4.248, 5.209, 7.639], [4.149, 3.808, 13.49], [0.672, 3.696, 10.48], [3.651, 5.197, 14.179], [4.635, 2.869, 14.705], [0.328, 7.123, 8.942], [9.007, 9.326, 10.634], [4.893, 1.461, 15.526], [4.925, 7.643, 14.457], [0.644, 3.569, 8.85], [4.739, 2.2, 7.696], [10.146, 8.079, 6.568], [4.772, 8.794, 6.957], [1.808, 1.002, 15.361], [6.522, 4.073, 8.03], [7.016, 1.912, 6.418], [3.622, 9.763, 9.135], [6.17, 6.789, 8.077], [8.037, 1.156, 11.497], [5.922, 2.996, 6.939], [5.887, 7.631, 6.704], [6.811, 1.33, 10.41], [8.675, 8.676, 7.052], [10.079, 5.908, 12.782], [8.685, 10.321, 7.1], [1.003, 2.317, 11.289], [0.257, 4.085, 6.243], [2.465, 3.141, 6.867], [1.459, 2.398, 16.118], [2.119, 8.528, 7.386], [7.323, 1.287, 8.867], [10.026, 3.853, 7.696], [3.101, 0.407, 6.8], [5.366, 3.873, 5.679], [0.09, 9.425, 11.084], [0.922, 7.451, 7.448], [9.09, 5.317, 11.672], [7.566, 4.94, 12.084], [9.201, 5.213, 8.097], [6.29, 4.311, 11.309], [1.622, 4.909, 10.905], [3.167, 1.871, 7.548], [7.318, 8.254, 6.214], [9.831, 2.068, 23.054], [8.476, 9.072, 24.515], [3.225, 5.568, 24.525], [8.475, 5.567, 24.516], [9.843, 5.567, 23.048], [7.174, 3.815, 24.154], [9.843, 9.069, 23.046], [9.646, 5.607, 20.881], [4.349, 9.031, 20.92], [4.243, 7.426, 18.856], [1.929, 7.317, 24.155], [7.18, 7.318, 24.146], [1.484, 3.986, 18.721], [8.417, 0.332, 22.564], [6.026, 2.07, 24.583], [10.523, 3.523, 17.1], [8.124, 7.276, 20.452], [3.167, 3.81, 22.574], [4.48, 1.96, 20.916], [1.921, 0.32, 24.162], [1.881, 1.95, 20.445], [1.56, 7.404, 18.666], [5.6, 5.306, 17.335], [3.438, 0.696, 15.578], [5.646, 8.987, 19.035], [0.773, 2.068, 24.584], [5.696, 3.815, 22.77], [5.336, 2.029, 19.008], [2.699, 3.773, 20.42], [4.591, 5.568, 23.052], [0.447, 3.815, 22.772], [6.035, 5.573, 24.574], [4.181, 0.209, 18.872], [9.15, 2.075, 20.865], [3.18, 7.32, 22.57], [5.695, 0.322, 22.77], [4.579, 2.069, 23.061], [1.81, 9.266, 20.338], [3.05, 0.376, 20.535], [4.29, 5.671, 20.888], [6.036, 9.066, 24.576], [7.142, 9.089, 20.505], [5.706, 7.32, 22.758], [1.614, 1.179, 13.74], [7.174, 0.321, 24.153], [9.372, 4.222, 18.737], [4.59, 9.07, 23.054], [0.192, 8.917, 19.207], [3.217, 2.071, 24.543], [2.993, 7.372, 20.406], [8.418, 3.809, 22.566], [8.367, 3.926, 20.435], [0.784, 5.571, 24.579], [0.273, 5.425, 16.865], [3.225, 9.071, 24.526], [6.891, 0.719, 19.147], [0.447, 0.322, 22.771], [3.166, 0.332, 22.575], [5.613, 5.446, 19.285], [6.773, 7.192, 18.922], [1.922, 3.815, 24.161], [8.468, 2.07, 24.534], [1.054, 10.198, 15.917], [0.458, 7.319, 22.761], [6.694, 3.5, 19.401], [8.431, 7.32, 22.561], [8.408, 0.247, 20.379], [0.39, 5.702, 19.098], [9.652, 9.019, 20.91], [0.783, 9.065, 24.577], [5.758, 9.175, 17.046], [7.106, 5.552, 20.757], [2.91, 0.606, 11.474], [8.06, 0.78, 16.668], [5.28, 4.293, 12.523], [6.017, 0.519, 14.901], [7.897, 5.88, 16.561], [6.421, 8.981, 14.989], [1.56, 6.419, 12.113], [8.898, 3.078, 16.241], [3.192, 8.62, 16.599], [9.477, 7.328, 18.883], [10.285, 8.358, 14.358], [1.785, 5.663, 20.6], [5.72, 8.321, 11.032], [3.349, 4.462, 16.712], [2.235, 7.278, 14.344], [5.308, 2.017, 16.987], [4.134, 3.775, 19.037]]}, "run_times": ["melt and quench of 2 cells with the learned potential PET-MAD, 64 runs (161 atoms): 2,143 to 4,355 s each on 4 vCPUs (AMD EPYC, Intel Xeon).", "r²SCAN relaxation, 127 runs (161 atoms): 105 to 1,159 s each on 16 vCPUs (AMD EPYC, Intel Xeon).", "HSE06 single point, 4 runs (161 atoms): 403 to 1,160 s each on 16 vCPUs (AMD EPYC, Intel Xeon)."]}